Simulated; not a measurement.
{"kind": "a ferroelectric domain wall's energy and its barrier to moving", "material": "ZrO₂", "phase": "the polar orthorhombic phase (Pca2₁), with its long axis a, its polar and spacer layers of oxygen stacked along b, and its polar axis c. Its non-polar parent is taken as the cubic fluorite", "condition": "a bulk crystal strained across its polar axis, by +1% in both directions, with c relaxed, as in a film", "wall": "180° wall on (100), with the tetragonal pattern kept and the polar layers shifted by half a cell", "domains": "B is A under the operation (a,−b,−c) about a cation's site of the cubic fluorite. The tetragonal pattern is the oxygen columns' alternating shift along a.", "route": "As the wall moves, each oxygen stays within its own tetrahedron of cations.", "method": "Plane-wave PAW DFT at 0 K, with no applied field and no zero-point energy, in our DFT code, whose builds are named with the runs below. The main method is r²SCAN+rVV10, on whose forces the structures were relaxed. The periodic cell has 120 sites and two walls, and is 53 Å long. Its first two vectors are the single domain's, and its third was free, under that domain's own stress, so that the energies are enthalpies. The two domains were joined at a plane and relaxed, from 1 start. The learned potential PET-MAD then relaxed 15 shaken or shifted copies of one wall, and DFT tried 1 of the other forms that it found. The step is a climbing elastic band of 7 images, on which one wall moves by 2.66 Å to its next like place, everywhere at once. PET-MAD relaxed 6 starting paths, and DFT 1 of them, with steps that the potential proposed. For those starts and steps, a rough term for long-range electric fields was added to the potential. All that was done again in r²SCAN and PBEsol, each from its own relaxed crystal. The values in LDA and HSE06 are single points on the main method's structures, stretched to each one's own lattice, which tend to agree better than separate relaxations would. Our DFT code's energies are on a 4×4×1 k-mesh through Γ, where the relaxations had it shifted, at a cutoff of 540 eV (510 in HSE06). Its search for lower electronic states was on for each of those points, which were closed shells, without spin. A real wall moves far more easily, by small nuclei and with the help of heat.", "numerical_checks": "In a few early wurtzites and PbTiO₃, VASP's wall energies and barriers on the same structures lay within 3% of these. In 19 walls a search three times as wide changed no energy by over 0.1%, and lowered no barrier by over 3.4 mJ/m² (7%). In short cells of 17 wurtzites and PbTiO₃ the RPA's wall energies lay 3 to 14% over r²SCAN's, and its barriers within 9%. In AgI, CuI and CuBr its energies were 25 to 290% higher, and its barriers up to 41%. In nine fluorites its energies lay within 3%, but for the Pbca wall's, which were about 10 mJ/m² (35 to 71%) lower, and its barriers were up to 54% higher. In longer cells GaN's values moved by under 1%, and the energy and barrier of PbTiO₃'s 90° wall by 1.5 and 11%.", "series": ["The 180° wall on (100), with the tetragonal pattern kept and the polar layers shifted by half a cell, moving so that each oxygen stays within its own tetrahedron of cations, in bulk ZrO₂ that is strained across its polar axis, changing the biaxial strain"], "lab_check": "No measured wall energy, barrier or binding energy was found for HfO₂ or ZrO₂, so these values are unchecked. Of the first twelve 180° walls calculated in Hf₀.₅Zr₀.₅O₂, the main method's lowest is the one that is locally Pbca, which is the one that has been imaged (PMC8814215). That is a weak test, since earlier calculations agree. A preprint's line scans find more La at two of HfO₂'s walls than in the domains (arXiv:2603.15041), and our mark, set beforehand, was that La paired with a vacancy binds by over 0.05 eV at more than half of the walls. It does so at four of the six that were calculated, one of them by only 0.07 eV, and the other two give no binding, since the vacancy hops. That too is weak, as it tests only a sign, and our rule for telling a hop was settled after those runs.", "doubts": ["Some of these results are doubtful; see the notes after them."], "wall_energy_mJ_per_m2": {"r²SCAN+rVV10": 321.4, "LDA": 392.4, "HSE06": 235.7}, "barrier_to_one_step_mJ_per_m2": {"r²SCAN+rVV10": 3.7, "LDA": 20.7}, "frame": "The wall lies in the xy plane, with the domain A above it and B below, and a step moves it upwards, so that B grows. From the non-polar parent, A's cations are shifted against its anions towards +x, and B's towards −x, and at a 90° wall both towards +z as well. A row is a line of atoms along x.", "in_r²SCAN+rVV10": {"single_domain": {"lattice_Å": {"a": 5.324, "b": 5.111, "c": 5.052}, "tensile_stress_GPa": {"a": 4.2, "b": 4.4, "c": 0.0}, "change_of_polarisation_as_the_wall_passes_by_Berry_phases_µC_per_cm2": 99.8}, "expansion_across_the_wall_pm": 18, "offset_of_A's_cation_lattice_from_B's_along_x_and_y_pm": [-44, -8], "rows_across_the_wall": {"columns": "element, height above the wall (Å), shift along x (Å) from the middle of its four cations in the cubic parent", "rows": ["O -8.0 0.008", "O -8.0 0.513", "O -5.4 0.012", "O -5.4 0.471", "O -2.7 -0.033", "O -2.7 0.390", "O 0.0 -0.194", "O 0.0 0.200", "O 2.6 -0.385", "O 2.6 0.036", "O 5.3 -0.468", "O 5.3 -0.011", "O 7.9 -0.509", "O 7.9 -0.008"]}, "bonds_and_charges": {"about": "An ion's neighbours are the counter-ions within 1.27 times the mean of its three shortest bonds.", "in_a_domain": {"Zr": {"ions_by_number_of_neighbours": {"7": 4}, "shortest_mean_longest_bond_Å": [2.044, 2.17, 2.283], "least_and_most_Bader_charge": [2.69, 2.69]}, "O": {"least_and_most_Bader_charge": [-1.35, -1.34]}}, "within_2.9_Å_of_the_wall": {"O": {"least_and_most_Bader_charge": [-1.36, -1.33]}, "Zr": {"ions_by_number_of_neighbours": {"7": 4}, "shortest_mean_longest_bond_Å": [2.042, 2.18, 2.486], "least_and_most_Bader_charge": [2.68, 2.69]}}, "the_same_at_the_top_of_the_step": {"Zr": {"ions_by_number_of_neighbours": {"6": 1, "7": 3}, "shortest_mean_longest_bond_Å": [2.029, 2.166, 2.41], "least_and_most_Bader_charge": [2.68, 2.7]}, "O": {"least_and_most_Bader_charge": [-1.36, -1.33]}}}, "step": {"wall's_area_in_the_cell_Å2": 25.8, "images'_energies_meV": [0, 1, 4, 6, 5, 5, 2, -1, -2], "share_of_the_step's_dipole_by_formal_charges": [0.0, 0.12, 0.23, 0.36, 0.49, 0.62, 0.75, 0.87, 1.0], "furthest_move": "O, by 0.38 Å", "order": "The cell's 4 moving rows go together.", "field_that_would_tilt_every_image_below_the_start_to_first_order_MV_per_cm": 0.41}}, "band_edges": {"about": "On the k-mesh, with the potentials lined up in the middles of the domains.", "r²SCAN+rVV10": {"gap_of_a_single_domain_eV": 4.396, "gap_of_the_cell_with_walls_eV": 4.394, "shifts_of_its_valence_and_conduction_edges_eV": [-0.02, -0.02]}, "HSE06": {"gap_of_a_single_domain_eV": 5.519, "gap_of_the_cell_with_walls_eV": 5.522, "shifts_of_its_valence_and_conduction_edges_eV": [-0.02, -0.01]}}, "structure_in_r²SCAN+rVV10": {"about": "The atoms within 5.5 Å of the plane where the domains were joined, in Å.", "cell": [[5.052, 0.0, 0.0], [0.0, 5.111, 0.0], [0.004, -0.162, 53.604]], "atoms": ["Zr 0.164 0.113 -5.249", "O 1.914 4.171 -4.658", "O 4.410 4.169 -3.520", "O 1.437 1.456 -3.856", "O 3.966 1.479 -4.229", "Zr 0.135 2.519 -2.572", "Zr 2.704 0.088 -2.873", "O 1.797 3.646 -1.935", "O 4.271 3.666 -0.938", "O 1.334 1.253 -1.053", "O 3.888 1.217 -1.582", "Zr 0.007 0.139 0.117", "Zr 2.677 2.650 -0.166", "O 1.464 3.932 0.859", "O 3.910 3.861 1.619", "O 0.990 1.182 1.798", "O 3.595 1.252 1.045", "Zr -0.230 2.457 2.826", "Zr 2.441 -0.140 2.545", "O 1.116 3.852 3.710", "O 3.613 3.889 4.245", "O 0.654 1.460 4.594", "O 3.233 1.439 3.604", "Zr 2.310 2.592 5.234"]}, "notes_on_the_results": {"doubts": ["In r²SCAN there is no value, since the domains didn't keep their structure.", "In PBEsol there is no value, since the domains didn't keep their structure.", "So flat a band is near the limit of its relaxation. "]}, "run_times": ["r²SCAN+rVV10 relaxation of the unit cell in our DFT code, with starts or steps proposed by the learned potential PET-MAD, and its Berry phases, 2 runs (12 atoms): 42 to 116 s each on 8 vCPUs (AMD EPYC).", "r²SCAN+rVV10 relaxations and elastic bands of a clean wall in our DFT code, with starts or steps proposed by the learned potential PET-MAD and a rough term for long-range fields (120 atoms): 2,017 s on 16 vCPUs (AMD EPYC).", "r²SCAN+rVV10 single points in our DFT code, with a search for lower electronic states (120 atoms): 784 s on 16 vCPUs (Intel Xeon).", "LDA relaxation of the unit cell in our DFT code, with starts or steps proposed by the learned potential PET-MAD, and its Berry phases, 2 runs (12 atoms): 42 to 49 s each on 8 vCPUs (AMD EPYC).", "LDA single points in our DFT code, with a search for lower electronic states (120 atoms): 92 s on 16 vCPUs (AMD EPYC).", "HSE06 relaxation of the unit cell in our DFT code, with starts or steps proposed by the learned potential PET-MAD, 2 runs (12 atoms): 51 to 88 s each on 8 vCPUs (AMD EPYC).", "HSE06 single points in our DFT code, with a search for lower electronic states (120 atoms): 90 s on one H200.", "r²SCAN relaxation of the unit cell in our DFT code, with starts or steps proposed by the learned potential PET-MAD, and its Berry phases, 2 runs (12 atoms): 49 to 115 s each on 8 vCPUs (AMD EPYC).", "r²SCAN relaxations and elastic bands of a clean wall in our DFT code, with starts or steps proposed by the learned potential PET-MAD and a rough term for long-range fields (120 atoms): 426 s on 16 vCPUs (AMD EPYC).", "PBEsol relaxation of the unit cell in our DFT code, with starts or steps proposed by the learned potential PET-MAD, and its Berry phases, 2 runs (12 atoms): 51 to 111 s each on 8 vCPUs (AMD EPYC).", "PBEsol relaxations and elastic bands of a clean wall in our DFT code, with starts or steps proposed by the learned potential PET-MAD and a rough term for long-range fields (120 atoms): 448 s on 16 vCPUs (AMD EPYC)."]}